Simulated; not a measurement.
{"formula": "SbPO4", "space_group": "P2_1/m", "property": "band gap under pressure", "method": {"name": "r²SCAN+rVV10, from cells of slightly less and more volume with the shape and atoms relaxed, at 0 K", "program": "dft", "known_error": "In our tests of r²SCAN on nine mostly stiff crystals without moments, the gap's dE/d ln V was on average 1.0 eV from the measured one and its dE/dP 7 meV per GPa, though a soft crystal's error per GPa can be many times that."}, "notes": ["Its molecules, chains or layers are only weakly bound to one another, so the modulus, and any slope per GPa, is rough.", "The slopes leave out spin–orbit coupling, which can change them.", "The remaining notes are on the crystal's structure and ground state.", "The gap in r²SCAN+rVV10 is typically 20 to 30% too narrow, by our tests."], "caution": "Some of these results are doubtful; see the notes after them.", "structure": {"cell": {"a": 4.728, "b": 6.761, "c": 5.069, "beta": 94.91}, "sites": [["Sb", "2e", 0.2044, 0.25, 0.1733], ["P", "2e", 0.7227, 0.25, 0.6083], ["O", "2e", 0.3948, 0.25, 0.5523], ["O", "2e", 0.8277, 0.25, 0.3251], ["O", "4f", 0.1758, 0.5698, 0.2301]], "relaxed_in": "r²SCAN+rVV10", "starting_structure": "a calculated one from the Materials Project"}, "values": {"gap_slope_with_pressure_meV_per_GPa": -8.3, "gap_slope_with_log_volume_eV": 0.33, "least_direct_gap_slope_with_log_volume_eV": 1.08, "hydrostatic_bulk_modulus_GPa": 39.9}, "measured": ["Measured: bulk modulus 36 GPa (monoclinic layered, 300 K, high-pressure powder XRD)."], "ground_state": {"method": "r²SCAN+rVV10", "program": "dft", "energy_above_hull_meV_per_atom": 0, "band_gap_eV": 4.6, "band_gap_with_spin_orbit_eV": 4.57, "magnetic_order": "none"}, "notes_on_the_results": {"notes": ["With 2% less and more volume (steps of 0.02 in ln V), and the shape and atoms relaxed, the pressure changes by +0.87 and −0.72 GPa, which is a bulk modulus of 39.9 GPa. Each 1% of volume changes a by 0.39%, b by 0.10% and c by 0.52%, and the angles too.", "The r²SCAN+rVV10 gap changes by −6 meV when squeezed and by +8 meV when stretched, so dE/d ln V is 0.33 eV and dE/dP is −8.3 meV per GPa.", "The least direct gap changes by −24 meV when squeezed and by +19 meV when stretched, so its dE/d ln V is 1.08 eV and its dE/dP is −27.0 meV per GPa.", "A slope of under 1 eV in the volume is within the method's error, so even its sign is unsure."]}, "run_times": {"this_property": ["r²SCAN+rVV10 relaxation in a fixed cell, 7 runs (12 atoms, 240 k-points): from 8 s (1 step) to 25 s (6 steps) on 16 vCPUs (AMD EPYC), summing to 93 s.", "r²SCAN+rVV10 single point with band energies, 3 runs (12 atoms, 60 k-points, bands at 67 k-points): 5 s each on 16 vCPUs (AMD EPYC), summing to 15 s.", "Together these used 29 vCPU-minutes."]}}